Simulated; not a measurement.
{"formula": "Ba2V2OSe2F2", "space_group": "I4/mmm", "property": "electric field gradients and quadrupole couplings", "method": {"name": "r²SCAN", "program": "dft", "known_error": "In our tests on 74 crystals, none a known magnet or with a U, 83 quadrupole couplings lay typically 10% from the measured ones, but small ones can be far off, and in four salts with nearly degenerate d orbitals Fe's Mössbauer splittings were mostly 1.6 to 3 times too large."}, "notes": ["The gradients are for atoms at rest. Vzz is the tensor's principal value of largest size. A coupling is the size of eQVzz/h, for the isotope's tabulated quadrupole moment Q (Stone, IAEA, INDC(NDS)-0833, 2021).", "The gradients are those of the magnetic state, whose order, uneven filling of the orbitals or slight distortion can give a site a gradient or an asymmetry that the structure's symmetry forbids. Where it makes a site's atoms differ, the largest is given. An NQR line leaves out the hyperfine field of that order, which would split it.", "The remaining notes are on the crystal's structure and ground state.", "r²SCAN can choose the wrong magnetic order, or give one to a crystal that really has none."], "caution": "The crystal's structure or ground state is in some doubt; see the notes after the results.", "structure": {"cell": {"a": 4.222, "c": 19.277}, "sites": [["Ba", "4e", 0, 0, 0.1686], ["V", "4c", 0, 0.5, 0], ["O", "2a", 0, 0, 0], ["Se", "4e", 0, 0, 0.4113], ["F", "4d", 0, 0.5, 0.25]], "relaxed_in": "r²SCAN", "starting_structure": "a calculated one from the Open Quantum Materials Database"}, "values": {"sites": {"Ba": {"Vzz_1e21_V_per_m2": -2.14, "asymmetry": 0.0, "isotope": "137Ba", "quadrupole_coupling_size_MHz": 12.2, "highest_NQR_line_MHz": 6.12}, "V": {"Vzz_1e21_V_per_m2": -7.28, "asymmetry": 0.2, "Vzz_axis": "at right angles to c (towards a neighbouring O)", "isotope": "51V", "quadrupole_coupling_size_MHz": 9.16, "highest_NQR_line_MHz": 1.95}, "O": {"Vzz_1e21_V_per_m2": -4.27, "asymmetry": 0.0, "isotope": "17O", "quadrupole_coupling_size_MHz": 2.64, "highest_NQR_line_MHz": 0.792}, "Se": {"Vzz_1e21_V_per_m2": -2.58, "asymmetry": 0.0}, "F": {"Vzz_1e21_V_per_m2": 1.05, "asymmetry": 0.0}}}, "ground_state": {"method": "r²SCAN", "program": "dft", "energy_above_hull_meV_per_atom": 2, "magnetic_order": "antiferromagnetic"}, "notes_on_the_results": {"notes": ["By Löwdin's projections, V's d orbitals hold 3.73 electrons, and dxy + dx²−y² − (dxz + dyz)/2 − dz² is −0.07, with z along the axis of Vzz. These counts move charge from anions to cations, so they compare only between sites with like neighbours, and to about 0.03 electron. A positive imbalance makes Vzz more positive, but uneven p orbitals, which aren't counted, often outweigh it.", "The remaining notes are on the crystal's structure and ground state.", "Without a U, the gap in r²SCAN of a compound with moments on an open d shell can be several times too narrow."]}, "run_times": {"this_property": ["r²SCAN single point with electric field gradients (9 atoms, 243 k-points, spin-polarised): 47 s on 4 vCPUs (AMD EPYC).", "r²SCAN single point (9 atoms, 243 k-points, spin-polarised): 54 s on 4 vCPUs (AMD EPYC).", "Together these used 6.7 vCPU-minutes."]}}